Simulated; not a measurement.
{"formula": "Ca3Pd2Pt7", "space_group": "R-3m", "property": "orbital make-up of the electronic states", "method": {"name": "r²SCAN, with Löwdin's projections of the states", "program": "our DFT code", "known_error": "In our tests on 61 crystals, our DFT code and VASP agreed within 0.05 eV on a centre and 1 point on a share nine times in ten, but another choice of orbitals often changes a share by 10 to 60% of itself, and typically moves a centre by 0.1 eV, or by 0.3 for an early metal's d and 0.7 for a metal's p."}, "notes": ["Our DFT code projects the states on free atoms' orbitals, made orthogonal by Löwdin's method, and our own script averages over energy, so counts and shares are approximate.", "A shell's centre is the mean energy of the middle 80% of its filled states, over all its element's atoms, and its marks are the means around their 10% and 90% points. Its count includes its share of the bonds, so a formally empty shell has one too.", "Energies are from the Fermi level, and states are counted down to −12 eV. A shell may have gaps between its marks, so its centre is a mean and needn't be a level. Weight in a distant band can pull a mark far out, and the centre too.", "Densities of states are of both spins, and are converged to about 5%, except beside narrow peaks and in dips. Those at the Fermi level are averaged over about 0.1 eV, so beside a steep edge they take in its tail.", "The rest of the states lies in shells that aren't named, such as most elements' outer s, or in no orbital, as between the atoms. Most metals' empty p shells aren't projected on, so their neighbours' counts and shares take in part of that weight.", "The empty d shell of Ca is projected on for the shares, and not for the counts.", "The d shell of Ca is wide enough to take in part of the neighbours' states, so its weight at the Fermi level can be too high.", "These states are calculated without spin–orbit coupling, which would split Pt 5d."], "values": {"filled_shells": {"Pd 4d": {"electrons_per_atom": 9.4, "centre_eV": -2.62, "lower_mark_eV": -4.8, "upper_mark_eV": -1.0}, "Pt 5d": {"electrons_per_atom": 9.1, "centre_eV": -3.35, "lower_mark_eV": -5.5, "upper_mark_eV": -1.2}}, "states_at_the_fermi_level_per_eV_per_atom": 0.5, "mean_states_per_eV_per_atom_in_ranges_from_the_fermi_level": {"−1.5 to 0 eV": 0.89, "−0.3 to 0 eV": 0.41, "0 to 0.3 eV": 0.56, "0 to 1.5 eV": 0.42}, "shares_at_the_fermi_level_percent": {"Pt 5d": 64, "Pd 4d": 14, "Ca 3d": 5, "the rest": 17}, "states_at_the_fermi_level_per_eV_per_atom_of_its_element": {"Ca 3d": 0.095, "Pd 4d": 0.41, "Pt 5d": 0.55}}, "structure": {"cell": {"a": 5.361, "c": 26.479}, "sites": [["Ca", "3a", 0, 0, 0], ["Ca", "6c", 0, 0, 0.1408], ["Pd", "6c", 0, 0, 0.3322], ["Pt", "3b", 0, 0, 0.5], ["Pt", "18h", 0.1651, 0.8349, 0.2484]], "relaxed_in": "r²SCAN", "starting_structure": "a calculated one from the Open Quantum Materials Database"}, "ground_state": {"method": "r²SCAN", "program": "our DFT code", "energy_above_hull_meV_per_atom": 0, "magnetic_order": "none"}, "notes_on_the_results": {"notes": ["Within 1.5 eV of the Fermi level the density of states, per eV and atom and averaged over about 0.1 eV, is highest (1.83) at −1.45 eV. Within 1.5 eV of the Fermi level it is lowest (0.27) at +1.00 eV."]}, "run_times": {"this_property": ["Our DFT code, r²SCAN single point with density of states, 2 runs (12 atoms, 8×8×8 k-mesh, 14×14×14 k-mesh for the density of states): 40 to 45 s each on 16 vCPUs (AMD EPYC).", "Of these, the runs added for the analysis of the shells (methods run: r²SCAN) used 11 vCPU-minutes.", "Of these, the runs added for the analysis of the Fermi level (methods run: r²SCAN) used 12 vCPU-minutes.", "A calculation may also rest on runs that weren't added for it."]}}